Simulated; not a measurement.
{"formula": "ZnInAlSe4", "space_group": "I-4", "property": "infrared spectrum", "method": {"name": "r²SCAN+rVV10, from the harmonic vibrations at Γ and the Born charges, with the response to a field in r²SCAN", "program": "dft", "known_error": "In our tests of r²SCAN on 200 measured infrared and Raman lines of 41 crystals, half of the frequencies were within 1.6% and nine in ten within 7%, soft ones worst, but no intensity was compared with a measurement."}, "notes": ["By symmetry, the optical modes are 3A, seen in Raman spectra alone; and 5B + 5E, seen in both Raman and infrared spectra.", "Only a few kinds of bond are examined in naming a mode's motion, so it may also stretch others.", "The lines are at their harmonic, transverse frequencies. Stability away from Γ wasn't calculated. Intensities are areas, averaged over directions and for a mole of the formula as it's written. A relative one has the largest as 100, and is null where symmetry forbids the line. Brackets give the direction of the field that is absorbed. Only the main shares of the kinetic energy are given.", "The remaining notes are on the crystal's structure and ground state.", "The gap in r²SCAN+rVV10 is typically 20 to 30% too narrow, by our tests."], "values": {"infrared_active_lines": 10, "strongest_line_cm-1": 367, "its_intensity_km_per_mol": 510, "total_intensity_km_per_mol": 1633, "highest_polar_longitudinal_frequency_cm-1": 384, "lines": [{"frequency_cm-1": 74, "symmetry": "E (⊥ c)", "relative_intensity": 6, "raman_active": true, "kinetic_energy": "Se 66%, In 21%"}, {"frequency_cm-1": 78, "symmetry": "B (∥ c)", "relative_intensity": 0, "raman_active": true, "kinetic_energy": "In 38%, Zn 31%, Se 31%"}, {"frequency_cm-1": 101, "symmetry": "E (⊥ c)", "relative_intensity": 3, "raman_active": true, "kinetic_energy": "Se 47%, Zn 27%, In 18%"}, {"frequency_cm-1": 133, "symmetry": "B (∥ c)", "relative_intensity": 2, "raman_active": true, "kinetic_energy": "Se 87%"}, {"frequency_cm-1": 138, "symmetry": "A", "relative_intensity": null, "raman_active": true, "kinetic_energy": "Se 100%"}, {"frequency_cm-1": 184, "symmetry": "A", "relative_intensity": null, "raman_active": true, "kinetic_energy": "Se 100%"}, {"frequency_cm-1": 193, "symmetry": "E (⊥ c)", "relative_intensity": 22, "raman_active": true, "kinetic_energy": "Zn 46%, Se 46%", "motion": "stretches Zn–Se"}, {"frequency_cm-1": 206, "symmetry": "A", "relative_intensity": null, "raman_active": true, "kinetic_energy": "Se 100%"}, {"frequency_cm-1": 210, "symmetry": "E (⊥ c)", "relative_intensity": 69, "raman_active": true, "kinetic_energy": "Se 65%, In 31%"}, {"frequency_cm-1": 210, "symmetry": "B (∥ c)", "relative_intensity": 52, "raman_active": true, "kinetic_energy": "Zn 39%, Se 35%, In 25%", "motion": "stretches Zn–Se"}, {"frequency_cm-1": 229, "symmetry": "B (∥ c)", "relative_intensity": 0, "raman_active": true, "kinetic_energy": "Se 71%, Zn 15%", "motion": "stretches Zn–Se"}, {"frequency_cm-1": 321, "symmetry": "B (∥ c)", "relative_intensity": 65, "raman_active": true, "kinetic_energy": "Al 83%, Se 15%", "motion": "stretches Al–Se"}, {"frequency_cm-1": 367, "symmetry": "E (⊥ c)", "relative_intensity": 100, "raman_active": true, "kinetic_energy": "Al 84%, Se 16%", "motion": "stretches Al–Se"}]}, "structure": {"cell": {"a": 5.711, "c": 10.931}, "sites": [["Zn", "2a", 0, 0, 0], ["In", "2b", 0, 0, 0.5], ["Al", "2c", 0, 0.5, 0.25], ["Se", "8g", 0.2337, 0.2449, 0.8614]], "relaxed_in": "r²SCAN+rVV10", "starting_structure": "a calculated one, made by putting other elements into a structure from the Materials Project or the Crystallography Open Database and relaxing it with the learned potential PET-OMat"}, "ground_state": {"method": "r²SCAN+rVV10", "program": "dft", "energy_above_hull_meV_per_atom": 0, "magnetic_order": "none"}, "notes_on_the_results": {"notes": ["The Born charges, as means over directions and each element's atoms, are 2.09 for Zn, 2.82 for In, 2.46 for Al and −1.84 for Se. A line's dipole needn't follow from the mean Born charges, since their principal values run from −2.35 to −0.98 for Se."]}, "run_times": {"this_property": ["r²SCAN+rVV10 finite-difference Γ-point phonons with their ground state (7 atoms, 75 k-points): 93 s on 4 vCPUs (Intel Xeon 6975P-C).", "r²SCAN DFPT permittivity and Born charges with their ground state (7 atoms, 75 k-points, 7×7×7 k-mesh for the density and further k-points of its own for the field's response): 2.1 min on 4 vCPUs (Intel Xeon 6975P-C).", "Together these used 15 vCPU-minutes."]}}